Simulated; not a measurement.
{"material": "amorphous Al₀.₆Pr₀.₄O₁.₅ on 4H-SiC", "family": "amorphous insulators on GaN and silicon carbide", "design": {"channel": "4H-SiC", "host": "Al", "guest": "Pr", "share": 0.4, "nitrogen": 0}, "what": "band alignment of amorphous Al₀.₆Pr₀.₄O₁.₅ on 4H-SiC(0001)", "method": "The line-up is the mean of 10 stacks in r²SCAN, and the insulator's edges are the median of 6 vibrating cells in dielectric-dependent PBE0. All were quenched with the learned potential PET-MAD. The channel's edges are HSE06's, with spin–orbit coupling. The code is our DFT code, but for the channel's lattice and spin–orbit shift and the permittivity, which are VASP's. The interfaces are abrupt, with no interlayer. A stack has a gap if r²SCAN gives it over 0.3 eV at its one k-point. The others are averaged in, and the barriers are unsound if they are the majority. The optical permittivity is from r²SCAN in VASP.", "check_against_measurements": {"summary": "Barriers for holes were compared with 18 photoemission values from three groups, mostly of simple oxides on GaN. A change of insulator within one group's values was 0.63 eV off, against 1.03 eV for predicting no change, but among the metal oxides alone it was hardly better than predicting no change. Barriers for electrons failed the same check (1.6 eV off, no better than no change), and oxynitrides, the interface's own dipole and the other properties are unchecked.", "properties": {"barrier for holes": {"bar": "missed, with an error in a change of 0.63 eV, where 0.5 was allowed and predicting no change gives 1.03", "least_change_taken_as_resolved": "0.65 eV"}}, "failed": {"barrier for electrons": "an error in a change of 1.63 eV, against a bar of 0.50 and 1.60 for predicting no change"}}, "known_limit": "Against 12 measured cases on GaN and SiC, ten of this method's conduction edges were within about 0.8 eV, as often high as low. MgO's was about 3 eV too low, and that of an oxide of Al and Ti 1.5 eV too high. So a change in the barrier for electrons between insulators was no better than predicting none. Where our DFT code holds a lanthanide's 4f shell in the core, it uses pslibrary's PAW files with an added f projector. That projector was set by agreement with VASP, so a repeat in VASP isn't wholly independent.", "caveats": ["The learned potential treated Pr as La. DFT has Pr with its 4f shell in the core, so the edges leave out any 4f levels.", "By our own rule, a cell is partly crystallised if its cations' strongest Bragg peak is over half a perfect crystal's. Glassy ones have 0.15 to 0.4 of it, and some lie between.", "The hybrid's gaps of these glasses can miss those of real films by about 2 eV either way. Silica's is 9.9 eV against a measured 8.9 (Afanas'ev and Stesmans, 2000), and MgO's barriers on GaN are 2.3 eV for holes and 0.1 for electrons, against a measured 1.2 and 2.8 (Supardan and colleagues, 2019)."], "against_photoemission": "This very pair wasn't compared. In the check's Al₂O₃ on 4H-SiC, the insulator's conduction edge over the channel's valence edge is 0.82 eV below one group's measured value, and the barrier for holes is 0.71 eV above one group's measured value. This design may miss by another amount.", "percent_of_stacks_with_a_gap": 100.0, "channel_gap_ev": 3.137, "values": {"electron_barrier_ev": 0.708, "hole_barrier_ev": 2.334, "insulator_gap_ev": 6.178, "density_g_cm3": 4.566, "optical_permittivity": 3.274}, "standard_errors_of_sampling": {"electron_barrier_ev": 0.116, "hole_barrier_ev": 0.115, "insulator_gap_ev": 0.091, "density_g_cm3": 0.036, "optical_permittivity": 0.024}, "partly_crystallised_but_counted_with_the_rest": {"stacks": "0 of 10", "cells_of_the_glass": "0 of 6"}, "definitions": "The barrier for holes is the channel's valence edge less the insulator's, and that for electrons is the insulator's conduction edge less the channel's. By our own rule, the glass's valence edge passes over one filled level for every 20 anions, which in oxides usually puts it 0.2 to 0.7 eV under the highest, and with nitrogen can put it further. Its conduction edge passes over up to as many empty levels that are spread over fewer than ten atoms.", "run_times": ["r²SCAN and HSE06 on the channel's crystal in our DFT code (8 atoms): 8 s on 16 vCPUs (Intel Xeon).", "melt, quench and vibrations of the glass with PET-MAD, 6 runs (105 atoms): 2,130 to 2,552 s each on 4 vCPUs (AMD EPYC).", "r²SCAN relaxation of the glass in our DFT code, 6 runs (105 atoms): 150 to 435 s each on 16 vCPUs (AMD EPYC, Intel Xeon).", "levels of the glass in our DFT code, once with HSE06 and twice with dielectric-dependent PBE0, 6 runs (105 atoms): 235 to 330 s each on 16 vCPUs (AMD EPYC).", "melt and quench of the insulator on the channel with PET-MAD, 10 runs (280 atoms): 670 to 3,869 s each on 16 vCPUs (AMD EPYC, Intel Xeon).", "r²SCAN relaxation of the stack in our DFT code, 10 runs (376 atoms): 255 to 521 s each on 16 vCPUs (AMD EPYC, Intel Xeon)."]}